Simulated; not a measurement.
{"formula": "BP", "space_group": "F-43m", "property": "shifts of the vibrations at Γ with pressure", "method": {"name": "harmonic modes at Γ, from force constants by perturbation theory in r²SCAN, in cells with 2% less and more volume, with the shape and atoms relaxed", "program": "The DFT code, with our own scripts for the modes and their slopes", "known_error": "In our tests on 14 insulators without moments, half of 62 measured slopes, all under 10 cm⁻¹ per GPa, were met within 0.4, and nine in ten within 1.1."}, "notes": ["A Grüneisen parameter is −d ln ν/d ln V, and a slope is that times the frequency over the bulk modulus, both at zero pressure and 0 K.", "Polar modes are taken at their transverse frequencies.", "In our tests, two codes' Grüneisen parameters differed by up to 0.15 for lines above 170 cm⁻¹, and mostly by up to 0.4 for those from 90 to 150, and none under 90 was compared.", "The remaining notes are on the crystal's structure and ground state.", "The gap in r²SCAN is typically 20 to 30% too narrow, by our tests."], "structure": {"cell": {"a": 4.537}, "sites": [["B", "4a", 0, 0, 0], ["P", "4c", 0.25, 0.25, 0.25]], "relaxed_in": "r²SCAN", "starting_structure": "a measured one from the Crystallography Open Database"}, "values": {"highest_mode_slope_cm-1_per_GPa": 4.8, "highest_mode_gruneisen_parameter": 1.0, "least_gruneisen_parameter_of_modes_from_50_cm-1": 1.0, "modes": [{"frequency_cm-1": 819, "symmetry": "T2", "allowed_in": "Raman and infrared", "gruneisen_parameter": 1.0, "slope_cm-1_per_GPa": 4.8, "kinetic_energy_and_motion": "B 74%, P 26%"}], "bulk_modulus_GPa": 169}, "measured": ["The measured highest Raman-active phonon that isn't an LO mode is 794 cm⁻¹, at 300 K, by Raman scattering (Solozhenko et al., arXiv:1505.05714, 2015).", "A measured frequency includes anharmonicity, which a harmonic one leaves out, and a mode that the measurement doesn't see can lie higher.", "Measured: bulk modulus 174 GPa (diamond-like).", "Measured: bulk modulus 172 GPa.", "Measured: bulk modulus 169 GPa."], "ground_state": {"method": "r²SCAN", "program": "dft", "energy_above_hull_meV_per_atom": 0, "magnetic_order": "none"}, "notes_on_the_results": {"notes": ["This crystal's measured slopes, matched by symmetry and frequency, are from Solozhenko et al. (arXiv:1505.05714; a curve's slope at zero pressure).", "A separate calculation of its harmonic spectrum, by frozen waves, found no imaginary mode at its own wavevectors."]}, "run_times": {"this_property": ["r²SCAN relaxation in a fixed cell, 3 runs (2 atoms, 12×12×12 k-mesh, 1 step): 2 to 3 s each on 4 vCPUs, summing to 7 s.", "r²SCAN DFPT Γ-point phonons with their ground state, 3 runs (2 atoms, 7×7×7 k-mesh): 3 s each on 4 vCPUs (Intel Xeon), summing to 9 s.", "Together these used 64 vCPU-seconds."]}}